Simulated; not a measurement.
{"formula": "Mg2CoB6", "space_group": "Pbam", "property": "relaxed structure and formation energy", "method": {"name": "r²SCAN", "program": "dft", "known_error": "On alloys and other crystals with few anions or none in our tests, it missed measured formation enthalpies by 0.05 eV per atom and volumes by 1.5% on average. Its competing phases and elements may have used any of our builds. Put on one zero, their energies agreed within 0.13 meV per atom in nine of ten, but about one magnetic run in fifty ended in another state."}, "notes": ["A learned potential took the relaxation's first steps, and DFT finished it. No distortion of lower symmetry was looked for, except any that an order of spins or orbitals brings, so the crystal may be unstable against one.", "The hull is built from a list of measured and predicted phases of these elements, in the same method. Most of those were relaxed by a learned potential and then loosely by DFT, which in a few left the potential's cell as it was.", "In our tests the cohesive energies of 22 transition metals missed by 0.4 eV per atom on average, and a compound carries its elements' errors in proportion.", "The states at the Fermi level are averaged over about 0.1 eV.", "A label such as Mg1 counts that element's sites, in the structure's order.", "The formation energy is relative to hcp Mg, ferromagnetic fcc Co (lower in r²SCAN than its usual form) and α-rhombohedral B.", "Our list of phases has no other structure of this formula, so none was compared.", "r²SCAN puts the magnetic metals Cr, Fe and Co too low in energy beside many of their compounds, so one that has been made can seem unstable, most of all where that element is among its competing phases. In our tests, the formation energies of CoSb, Co₂P, Zr₂Co, HfCo₂, FeGe, FeSi and Cr₃Si lay about 0.1 to 0.2 eV per atom above measured ones, but those of Pt's alloys with Cr or Fe (CrPt₃, FePt, FePt₃ and Fe₃Pt) lay about as far below."], "structure": {"cell": {"a": 8.767, "b": 11.022, "c": 3.237}, "sites": [["Mg", "4g", 0.0569, 0.1306, 0], ["Mg", "4g", 0.1755, 0.4148, 0], ["Co", "4g", 0.1416, 0.6815, 0], ["B", "4h", 0.0169, 0.2887, 0.5], ["B", "4h", 0.0558, 0.5664, 0.5], ["B", "4h", 0.0961, 0.974, 0.5], ["B", "4h", 0.1308, 0.8171, 0.5], ["B", "4h", 0.2063, 0.2375, 0.5], ["B", "4h", 0.2479, 0.0808, 0.5]], "relaxed_in": "r²SCAN", "before_relaxation": {"source": "a calculated one from the Open Quantum Materials Database", "space_group": "Pbam", "cell": {"a": 8.766, "b": 11.021, "c": 3.255}, "sites": [["Mg", "4g", 0.057, 0.13, 0], ["Mg", "4g", 0.1761, 0.4146, 0], ["Co", "4g", 0.141, 0.6813, 0], ["B", "4h", 0.0177, 0.2887, 0.5], ["B", "4h", 0.0557, 0.566, 0.5], ["B", "4h", 0.0959, 0.974, 0.5], ["B", "4h", 0.1304, 0.8176, 0.5], ["B", "4h", 0.2064, 0.2374, 0.5], ["B", "4h", 0.2476, 0.0803, 0.5]]}}, "values": {"formation_energy_eV_per_atom": -0.242, "energy_above_hull_meV_per_atom": 0, "cohesive_energy_eV_per_atom": 5.27, "band_gap_eV": 0.0, "states_at_fermi_level_per_eV_per_atom": 0.18, "unenhanced_sommerfeld_coefficient_mJ_per_K2_per_mol_of_atoms": 0.41, "density_g_per_cm3": 3.66, "volume_Å3_per_atom": 8.69, "magnetic_order": "none", "dimensions_of_bonding": 3, "is_polar": false, "nearest_neighbours_Å": {"B–B": 1.68, "Co–B": 2.16, "Mg–B": 2.38}, "neighbours": {"Mg1": "12 B (2 at 2.38, 6 at 2.39 and 4 at 2.40 Å) and 2 Co at 2.70 Å", "Mg2": "14 B at 2.53 to 2.66 Å", "Co": "10 B (2 at 2.16, 6 at 2.19 and 2 at 2.21 Å) and 2 Mg at 2.70 Å", "B1, B2, B4 and B5": "3 B at 1.68 to 1.77 Å, 2 Co at 2.16 to 2.21 Å and 4 Mg at 2.38 to 2.60 Å", "B3": "3 B (1 at 1.76 and 2 at 1.78 Å) and 6 Mg (2 at 2.39, 2 at 2.40 and 2 at 2.66 Å)", "B6": "3 B (1 at 1.73, 1 at 1.77 and 1 at 1.78 Å), 2 Co at 2.19 Å and 4 Mg (2 at 2.39 and 2 at 2.53 Å)"}, "shortest_distances_of_other_pairs_Å": {"Mg–Mg": 3.05, "Co–Co": 3.24}, "lowest_mixture_of_other_formulas": [{"formula": "MgCoB4", "space_group": "Pbam", "share_of_atoms": 0.667, "formation_energy_eV_per_atom": -0.243, "structure_is_from": "OQMD"}, {"formula": "MgB2", "space_group": "P6/mmm", "share_of_atoms": 0.333, "formation_energy_eV_per_atom": -0.182, "structure_is_from": "the Materials Project"}], "energy_above_that_mixture_meV_per_atom": -19}, "notes_on_the_results": {"notes": ["The relaxed crystal is itself among the listed phases, one from OQMD.", "No lower state came from starting with parallel or opposed spins."]}, "run_times": {"relaxation_and_ground_state": ["The learned potential PET-OMat, first guess at the structure, which DFT may not use (36 atoms): 10 s on 4 vCPUs (Intel Xeon).", "r²SCAN single point, 10 runs: from 10 s (36 atoms, 96 k-points, spin-polarised, light settings) to 50 s (72 atoms, 48 k-points, spin-polarised, light settings) on 16 vCPUs, summing to 3.6 min.", "r²SCAN relaxation (36 atoms, 144 k-points, 5 steps): 26 s on 16 vCPUs (Intel Xeon).", "r²SCAN single point with band energies (36 atoms, 144 k-points, bands at 165 k-points): 63 s on 16 vCPUs (Intel Xeon).", "Together these used 81 vCPU-minutes."]}}